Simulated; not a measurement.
{"formula": "BaRhIrCu", "space_group": "R3m", "property": "magnetic ground state among collinear orders", "method": {"name": "r²SCAN", "program": "dft", "known_error": "On metals with no moment on V to Ni or in an f shell in our tests, it told rightly whether a magnet has a net moment or is an antiferromagnet in 4 of 7, gave moments to 7 of 18 that have no magnetic order, and made weak magnets' moments several times too large. Its competing phases and elements may have used any of our builds. Put on one zero, their energies agreed within 0.13 meV per atom in nine of ten, but about one magnetic run in fifty ended in another state."}, "notes": ["The moments are spins alone, and a site's is that within a sphere whose radius is about 0.4 of its atom's shortest bond.", "The values with spin–orbit coupling rest on a further run, with no atom moved and the spins started along c. All the others leave it out.", "The magnetic orders were compared without spin–orbit coupling, which is strong on Rh and Ir, and can change which is lowest.", "r²SCAN can give a metal moments that are too large, or that the real one lacks, and can choose the wrong order."], "caution": "Some of these results are doubtful; see the notes after them.", "values": {"magnetic_order": "ferromagnetic", "kind_of_order_is_decided_in_this_method": false, "net_moment_μB_per_formula_unit": 0.96, "magnetisation_T": 0.12, "site_moments_μB": {"Rh": 0.51, "Ir": 0.49}, "spin_polarisation_at_fermi_level_percent": -51, "with_spin_orbit": {"sizes_of_spin_moments_μB": {"Rh": 0.5, "Ir": 0.47}, "net_spin_moment_μB_per_formula_unit": 0.92}, "without_it_on_the_same_k_points": {"sizes_of_spin_moments_μB": {"Rh": 0.51, "Ir": 0.49}, "net_spin_moment_μB_per_formula_unit": 0.94}, "list_of_orders": [{"order": "spins opposed in none of the Ir–Rh pairs at 2.52 Å and all at 5.38 Å", "energy_meV_per_magnetic_atom": -0.2}, {"order": "parallel spins", "energy_meV_per_magnetic_atom": 0}, {"order": "spins opposed in 2/3 of the Ir–Rh pairs at 2.52 Å and none at 5.38 Å (0.2 μB on Rh and 0.1 μB on Ir)", "energy_meV_per_magnetic_atom": 29}, {"order": "spins opposed in 1/3 of the Ir–Rh pairs at 2.52 Å and none at 5.38 Å (0.2 μB on Rh and 0.2 μB on Ir)", "energy_meV_per_magnetic_atom": 33}]}, "structure": {"cell": {"a": 4.362, "c": 16.522}, "sites": [["Ba", "3a", 0, 0, 0], ["Rh", "3a", 0, 0, 0.1837], ["Ir", "3a", 0, 0, 0.5089], ["Cu", "3a", 0, 0, 0.8163]], "relaxed_in": "r²SCAN", "starting_structure": "a calculated one from the Alexandria database"}, "ground_state": {"method": "r²SCAN", "program": "dft", "energy_above_hull_meV_per_atom": 36}, "notes_on_the_results": {"notes": ["By their coarse meshes of k-points, the list's energies can be several meV off.", "The polarisation is averaged over about 0.1 eV, and is negative since it favours the minority spin.", "The magnetic order is undecided, since the lowest states are too close to rank with confidence. One of them has opposed spins and no net moment, and the values are for another.", "No state is clearly lower than this one, of those found from 11 collinear starts. The list's distances and energies, per Rh or Ir atom, are from rougher runs with fewer k-points, on the structure relaxed from parallel spins. With the two compared states relaxed and with the full k-points, the best other state lies 0.2 meV per Rh or Ir atom lower. That is so slight that parallel spins are shown by convention. The list leaves out further states, from +33 up."]}}